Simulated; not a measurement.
{"formula": "Ba2AgGa4Sn3", "space_group": "P-4m2", "property": "optical response and colour of a metal", "method": {"name": "r²SCAN", "program": "dft", "known_error": "In our tests on 21 metals, its reflectance near 633 nm missed the measured one by 4 percentage points in the median, but by 19 to 28 in copper, TiN and AuAl₂, and in an earlier test by 38 in VN."}, "notes": ["The spectrum is that of independent particles, without local fields or spin–orbit coupling. The free electrons' damping isn't calculated, but taken as 0.1 eV. The transitions between bands are smeared by 0.1 eV, and their lifetimes, which would smooth peaks and dips, are left out.", "A reflectance is a flat surface's at normal incidence, and the colour is that of its mirror reflection in daylight. They and ε are means over polarisations. The film is free-standing and has that mean ε, and the sunlight is AM1.5G. The sphere is far smaller than the wavelength, and a value for a range is a mean over photon energy. The dip is the lowest clear local minimum from 390 to 750 nm, and its place is only rough.", "The lowest plasmon is taken as the first energy at which ε₁ rises through zero with an ε₂ under 2, or under 5 if that zero is sharp. The strongest peak of energy loss can lie far higher. Over 8 eV ε₁ often grazes zero, so the plasmon can be many eV wide, and another zero could have counted. Its energy hasn't been tested against measurement."], "structure": {"cell": {"a": 4.886, "c": 10.956}, "sites": [["Ba", "2g", 0, 0.5, 0.249], ["Ag", "1a", 0, 0, 0], ["Ga", "1c", 0.5, 0.5, 0.5], ["Ga", "1d", 0, 0, 0.5], ["Ga", "2g", 0, 0.5, 0.8773], ["Sn", "1b", 0.5, 0.5, 0], ["Sn", "2g", 0, 0.5, 0.627]], "relaxed_in": "r²SCAN", "starting_structure": "a calculated one from the Alexandria database"}, "values": {"unscreened_plasma_energy_of_free_electrons_eV": 3.55, "least_unscreened_plasma_energy_over_polarisations_eV": 1.54, "polarisation_of_plasmon_and_onset": "across c", "lowest_plasmon_eV": 11.58, "interband_onset_eV": null, "reflectance_percent": {"450 nm": 57, "550 nm": 55, "633 nm": 54, "650 nm": 55}, "permittivity_at_633_nm": {"ε1": -0.38, "ε2": 20}, "dip_in_reflectance": {"wavelength_nm": 620, "reflectance_percent": 54}, "interband_ε2": {"0.5 eV": 72, "0.75 eV": 38, "1 eV": 27, "1.25 eV": 30, "1.5 eV": 32, "2 eV": 20, "3 eV": 17, "5 eV": 5.7}, "plasmonic_quality_−ε1/ε2_at_633_nm": 0.02, "colour_CIELAB": {"L*": 79, "a*": 0, "b*": -2, "C*": 2}, "sunlight_absorbed_by_an_opaque_piece_percent": 39, "daylight_through_a_10_nm_film_percent": 21, "width_of_hyperbolic_range_eV": 0.0, "absorption_of_a_small_sphere_in_water_um2_per_um3": {"400 to 700 nm": 13, "700 to 1350 nm": 4.7}, "mean_interband_ε2_from_800_to_2500_nm": 36}, "ground_state": {"method": "r²SCAN", "program": "dft", "energy_above_hull_meV_per_atom": 64, "magnetic_order": "none"}, "notes_on_the_results": {"notes": ["The free electrons' plasma energy is 3.55 eV (4.2 across c and 1.5 along c). The plasmon is given for light polarised across c, where the crystal conducts best. With the transitions between bands, the lowest plasmon lies at 11.58 eV, where that polarisation's ε₁ rises through zero and ε₂, with the free electrons' part, is 0.41.", "For light polarised across c, the ε₂ of the transitions between bands is already over 1 at 0.3 eV, the lowest energy that is looked at, so no onset is given. A clear window, in which it stays under 1 just above the plasmon, is looked for only where the plasmon lies under 5 eV.", "At 633 nm, by axis, ε is −2.1 + 19i across c and 3.1 + 21i along c. Depending on the polarisation, it reflects 55% across c and 53% along c, a contrast of 2 points.", "The absorption of a small sphere of it in water has no strong, clear peak between 0.5 and 5 eV, but rises to 89 μm² per μm³ by 5 eV. The sphere's plasmon needs ε₁ near −3.5 and a small ε₂.", "From 0.3 eV, the lowest energy that is looked at, to 2.50 eV, ε₁ is negative for one polarisation and positive for another. But to count as hyperbolic it has to be larger in size than ε₂ in both, and no such range is 0.05 eV wide. Within that stretch it comes nearest at 0.76 eV, where ε is −40 + 43i across c and 25 + 33i along c."]}, "run_times": {"this_property": ["r²SCAN single point with independent-particle optics (10 atoms, 256 k-points, 128-point k-mesh for the optics, 152 bands, k·p interpolation between the k-points): 1.7 min on 4 vCPUs (AMD EPYC)."]}}